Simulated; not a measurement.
{"formula": "Bi3PdO7", "space_group": "C222_1", "property": "plasma frequency and Fermi velocity", "method": {"name": "r²SCAN", "program": "The DFT code and BoltzTraP2 26.3.1", "known_error": "In our tests on 28 metals, its plasma frequencies missed the measured ones by 13% in the median and were mostly too high, most of all in the magnets Fe and FeSn, at 1.7 and 2.6 times the measured."}, "notes": ["BoltzTraP2 interpolated the bands from 779 irreducible k-points. The sums over the Fermi surface are at 300 K, without spin–orbit coupling. The plasma frequency is Drude's, unscreened. All electrons are taken to have one mean free path λ, which isn't calculated. Correlations that make electrons heavier are left out."], "values": {"plasma_frequency_eV": 1.32, "rms_fermi_velocity_1e5_m_per_s": 1.47, "resistivity_times_mean_free_path_1e-16_ohm_m2": 44.9, "lowest_plasma_frequency_eV": 1.02, "highest_plasma_frequency_eV": 1.72, "resistivity_times_mean_free_path_along_best_axis_1e-16_ohm_m2": 28.1, "resistivity_times_mean_free_path_along_worst_axis_1e-16_ohm_m2": 71.0}, "structure": {"cell": {"a": 7.778, "b": 10.531, "c": 7.53}, "sites": [["Bi", "4a", 0.0348, 0, 0], ["Bi", "8c", 0.2335, 0.2683, 0.7585], ["Pd", "4a", 0.4986, 0, 0], ["O", "4b", 0, 0.1368, 0.25], ["O", "4b", 0, 0.5684, 0.25], ["O", "4b", 0, 0.8546, 0.25], ["O", "8c", 0.1822, 0.369, 0.0334], ["O", "8c", 0.2013, 0.3777, 0.4699]], "relaxed_in": "r²SCAN", "starting_structure": "a calculated one from the Alexandria database"}, "ground_state": {"method": "r²SCAN", "program": "dft", "energy_above_hull_meV_per_atom": 62, "magnetic_order": "none"}, "notes_on_the_results": {"notes": ["The plasma frequency is 1.72 eV along c, 1.10 along a and 1.02 along b, with a root mean square of 1.32. On their own k-mesh, these sums have 0.43 states per eV and atom at the Fermi level.", "The resistivity times λ is 28.1 × 10⁻¹⁶ Ω m² along c, 58.3 along a and 71.0 along b, with a harmonic mean of 44.9."]}, "run_times": {"this_property": ["r²SCAN single point with band energies, 7 runs (22 atoms, 144 k-points): from 27 s (bands at 50 k-points) to 2.0 min (bands at 779 k-points) on 16 vCPUs (AMD EPYC), summing to 8.0 min.", "BoltzTraP2, band interpolation and Boltzmann transport, 4 runs (22 atoms, 5 bands): from 2 s (50 irreducible k-points) to 4 s (779 irreducible k-points) on 4 vCPUs (Intel Xeon), summing to 10 s.", "Together these used 2.2 vCPU-hours."]}}